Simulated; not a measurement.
{"formula": "La3Rh2AgIn3", "space_group": "P-62m", "property": "plasma frequency and Fermi velocity", "method": {"name": "r²SCAN", "program": "The DFT code and BoltzTraP2 26.3.1", "known_error": "In our tests on 28 metals, its plasma frequencies missed the measured ones by 13% in the median and were mostly too high, most of all in the magnets Fe and FeSn, at 1.7 and 2.6 times the measured."}, "notes": ["BoltzTraP2 interpolated the bands from 228 irreducible k-points. The sums over the Fermi surface are at 300 K, without spin–orbit coupling. The plasma frequency is Drude's, unscreened. All electrons are taken to have one mean free path λ, which isn't calculated. Correlations that make electrons heavier are left out."], "values": {"plasma_frequency_eV": 3.43, "rms_fermi_velocity_1e5_m_per_s": 4.0, "resistivity_times_mean_free_path_1e-16_ohm_m2": 18.2, "lowest_plasma_frequency_eV": 2.39, "highest_plasma_frequency_eV": 4.89, "resistivity_times_mean_free_path_along_best_axis_1e-16_ohm_m2": 9.49, "resistivity_times_mean_free_path_along_worst_axis_1e-16_ohm_m2": 33.6}, "structure": {"cell": {"a": 7.696, "c": 4.211}, "sites": [["La", "3f", 0.4211, 0, 0], ["Rh", "2d", "1/3", "2/3", 0.5], ["Ag", "1a", 0, 0, 0], ["In", "3g", 0.7471, 0, 0.5]], "relaxed_in": "r²SCAN", "starting_structure": "a calculated one from the Open Quantum Materials Database"}, "ground_state": {"method": "r²SCAN", "program": "dft", "energy_above_hull_meV_per_atom": 18, "magnetic_order": "none"}, "notes_on_the_results": {"notes": ["The plasma frequency is 2.39 eV in the ab plane and 4.89 along c, with a root mean square of 3.43. On their own k-mesh, these sums have 0.68 states per eV and atom at the Fermi level.", "The resistivity times λ is 33.6 × 10⁻¹⁶ Ω m² in the ab plane and 9.49 along c, with a harmonic mean of 18.2."]}, "run_times": {"this_property": ["r²SCAN single point with band energies (9 atoms, 250 k-points, bands at 42 k-points): 24 s on 4 vCPUs (AMD EPYC).", "r²SCAN single point with band energies, 4 runs (9 atoms, 250 k-points): from 17 s (bands at 108 k-points) to 33 s (bands at 320 k-points) on 16 vCPUs (AMD EPYC), summing to 99 s.", "BoltzTraP2, band interpolation and Boltzmann transport, 3 runs (9 atoms, 7 bands): from 4 s (42 irreducible k-points) to 4 s (228 irreducible k-points) on 4 vCPUs (AMD EPYC), summing to 12 s.", "Together these used 29 vCPU-minutes."]}}